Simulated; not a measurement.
{"formula": "SnSiF6", "space_group": "Fm-3m", "property": "lattice thermal conductivity", "of": {"temperature_K": 300}, "method": {"name": "harmonic phonons by finite displacements in r²SCAN", "program": "Our DFT code for the forces and phonopy 4.13 for the interpolation, with our own scripts for the force constants and sums", "known_error": "In our tests of r²SCAN, 11 of 136 crystals with a measured structure had an imaginary mode, and in 7 crystals whose lowest mode was at 20i to 73i cm⁻¹, VASP's lay within 9 cm⁻¹ of it."}, "notes": ["The values leave out spin–orbit coupling.", "The remaining notes are on the crystal's structure and ground state.", "The gap of a halide in r²SCAN is typically 25 to 35% too narrow, by our tests."], "caution": "The crystal's structure or ground state is in some doubt; see the notes after the results.", "structure": {"cell": {"a": 8.188}, "sites": [["Sn", "4a", 0, 0, 0], ["Si", "4b", 0.5, 0.5, 0.5], ["F", "24e", 0.293, 0, 0]], "relaxed_in": "r²SCAN", "starting_structure": "a calculated one from the Alexandria database"}, "values": {"conductivity_W_per_m_K": null}, "ground_state": {"method": "r²SCAN", "program": "our DFT code", "energy_above_hull_meV_per_atom": 58, "magnetic_order": "none"}, "notes_on_the_results": {"notes": ["No conductivity was calculated, since the Boltzmann equation needs every phonon to be real.", "There are imaginary modes at 8 of the 8 wavevectors that were calculated. The lowest calculated mode is 70i cm⁻¹ at X. It has 87% of its kinetic energy on F and 13% on Si, and moves the atoms mostly along the wavevector. F moves furthest. So the crystal would distort at 0 K, unless zero-point motion prevents it. Heat can make such a structure stable, which harmonic phonons can't show.", "The remaining notes are on the crystal's structure and ground state.", "The crystal lies 58 meV per atom above another structure of this formula, one built by analogy with a form of SnGeF₆, in space group C2/c."]}, "run_times": {"this_property": ["Our DFT code, r²SCAN single point, 32 runs: from 5 s (8 atoms, 4×4×4 k-mesh) to 30 s (32 atoms, 16 k-points) on 4 vCPUs (AMD EPYC), summing to 11 min.", "Our DFT code, r²SCAN DFPT permittivity and Born charges with their ground state (8 atoms, 4×4×4 k-mesh, further k-points of its own for the field's response): 12 s on 4 vCPUs (AMD EPYC).", "phonopy, phonon spectrum and thermal properties from given force constants (8 atoms): 2 s on 4 vCPUs (Intel Xeon).", "phonopy, phonon density of states from given force constants (8 atoms): 2 s on 4 vCPUs (Intel Xeon).", "Together these used 47 vCPU-minutes."]}}